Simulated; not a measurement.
{"formula": "NaAlGe", "space_group": "P4/nmm", "property": "electric field gradients and quadrupole couplings", "method": {"name": "r²SCAN", "program": "dft", "known_error": "In our tests on 74 crystals, 83 quadrupole couplings of various elements lay typically 10% from the measured ones, and within 25% four times in five, though small ones can be far off."}, "notes": ["The gradients are for atoms at rest. Vzz is the tensor's principal value of largest size. A coupling is the size of eQVzz/h, for the isotope's tabulated quadrupole moment Q (Stone, IAEA, INDC(NDS)-0833, 2021)."], "caution": "Some of these results are doubtful; see the notes after them.", "structure": {"origin_choice": 2, "cell": {"a": 4.144, "c": 7.357}, "sites": [["Na", "2c", 0.25, 0.25, 0.3614], ["Al", "2a", 0.75, 0.25, 0], ["Ge", "2c", 0.25, 0.25, 0.7863]], "relaxed_in": "r²SCAN", "starting_structure": "a measured one from the Crystallography Open Database"}, "values": {"sites": {"Na": {"Vzz_1e21_V_per_m2": -0.11, "asymmetry": 0.0, "isotope": "23Na", "quadrupole_coupling_size_MHz": 0.279, "highest_NQR_line_MHz": 0.139}, "Al": {"Vzz_1e21_V_per_m2": -0.32, "asymmetry": 0.0, "Vzz_axis": "along c", "isotope": "27Al", "quadrupole_coupling_size_MHz": 1.14, "highest_NQR_line_MHz": 0.341}, "Ge": {"Vzz_1e21_V_per_m2": -0.84, "asymmetry": 0.0, "isotope": "73Ge", "quadrupole_coupling_size_MHz": 3.96, "highest_NQR_line_MHz": 0.66}}}, "ground_state": {"method": "r²SCAN", "program": "dft", "energy_above_hull_meV_per_atom": 0, "magnetic_order": "none"}, "notes_on_the_results": {"notes": ["By Löwdin's projections, Al's p orbital along the axis of Vzz holds 0.71 electrons, and the two across it 0.63 each on average. These counts move charge from anions to cations, so they compare only between sites with like neighbours, and to about 0.03 electron. In our tests an imbalance of under 0.2 electron followed the gradient poorly.", "At Na and Ge, a coarser mesh of k-points may change the gradient by up to a quarter, or by 0.04 × 10²¹ V/m² where it is small.", "The remaining notes are on the crystal's structure and ground state.", "The ground state's bands, in r²SCAN, touch or overlap only slightly, and that functional can close a real gap."]}, "run_times": {"this_property": ["r²SCAN single point with electric field gradients (6 atoms, 3,150 k-points): 6 s on 16 vCPUs (AMD EPYC).", "r²SCAN single point with electric field gradients (6 atoms, 1,452 k-points): 12 s on 4 vCPUs (AMD EPYC).", "r²SCAN single point (6 atoms, 720 k-points): 10 s on 4 vCPUs (AMD EPYC).", "Together these used 3.1 vCPU-minutes."]}}